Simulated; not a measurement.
{"formula": "KSeF5", "space_group": "Pnma", "property": "electric field gradients and quadrupole couplings", "method": {"name": "r²SCAN", "program": "dft", "known_error": "In our tests on 74 crystals, 83 quadrupole couplings of various elements lay typically 10% from the measured ones, and within 25% four times in five, though small ones can be far off."}, "notes": ["The gradients are for atoms at rest. Vzz is the tensor's principal value of largest size. A coupling is the size of eQVzz/h, for the isotope's tabulated quadrupole moment Q (Stone, IAEA, INDC(NDS)-0833, 2021). A site's number counts its element's sites in the structure's order.", "The remaining notes are on the crystal's structure and ground state.", "The gap of a halide in r²SCAN is typically 25 to 35% too narrow, by our tests."], "caution": "Some of these results are doubtful; see the notes after them.", "structure": {"cell": {"a": 9.703, "b": 5.914, "c": 7.526}, "sites": [["K", "4c", 0.1611, 0.25, 0.1376], ["Se", "4c", 0.0847, 0.25, 0.6426], ["F", "4c", 0.2572, 0.25, 0.7053], ["F", "8d", 0.0689, 0.0279, 0.8172], ["F", "8d", 0.1449, 0.0305, 0.4807]], "relaxed_in": "r²SCAN", "starting_structure": "a guess, made by putting other elements into another crystal's structure, and relaxing or resizing it with learned potentials"}, "values": {"sites": {"K": {"Vzz_1e21_V_per_m2": -0.62, "asymmetry": 0.85, "Vzz_axis": "at 39° to its shortest bond (to F)", "isotope": "39K", "quadrupole_coupling_size_MHz": 0.899, "highest_NQR_line_MHz": 0.501}, "Se": {"Vzz_1e21_V_per_m2": -20.2, "asymmetry": 0.02}, "F1": {"Vzz_1e21_V_per_m2": 24.9, "asymmetry": 0.04}, "F2": {"Vzz_1e21_V_per_m2": 15.7, "asymmetry": 0.06}, "F3": {"Vzz_1e21_V_per_m2": 15.2, "asymmetry": 0.11}}}, "ground_state": {"method": "r²SCAN", "program": "dft", "energy_above_hull_meV_per_atom": 0, "magnetic_order": "none"}, "notes_on_the_results": {"notes": ["Where the asymmetry is near 1, Vzz's sign and axis say little.", "The remaining notes are on the crystal's structure and ground state.", "Learned potentials relaxed some other structures of this formula and put them higher, and DFT didn't calculate them, so one may still be lower."]}, "run_times": {"this_property": ["r²SCAN single point with electric field gradients (28 atoms, 90 k-points): 14 s on 16 vCPUs (Intel Xeon)."]}}